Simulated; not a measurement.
{"formula": "Y3GaSi3", "space_group": "Imm2", "property": "Bader charges", "method": {"name": "r²SCAN, with Bader's analysis of the density", "program": "our DFT code", "known_error": "In our tests on over 100 crystals, our DFT code's and VASP's mean charges of an element differed by 0.01 e in the median, and by about 0.3 e at most, in perchlorates, where our DFT code's match a calculation with all the electrons."}, "notes": ["Sites are numbered by element in the order of the structure's list, and are given only where an element's atoms differ by 0.05 e or more.", "A Bader charge is not an oxidation state: in a salt it's usually smaller, and in an alloy it also counts how the atoms share the space.", "Our own script averages the atoms' charges, and gives any maximum of the density on a bond between two like atoms of a non-metal or metalloid to those atoms.", "Electrons between the atoms, as in an electride, count as an atom's unless the density has a maximum there."], "values": {"mean_charges_e": {"Y": 1.54, "Ga": -0.79, "Si": -1.27}, "charges_of_unlike_sites_e": {"Y1": 1.49, "Y2": 1.52, "Y3": 1.6, "Si1": -1.3, "Si2": -1.44, "Si3": -1.08}, "mean_basin_volumes_Å3": {"Y": 16.7, "Ga": 21.1, "Si": 25.2}}, "structure": {"cell": {"a": 3.889, "b": 4.241, "c": 17.817}, "sites": [["Y", "2a", 0, 0, 0], ["Y", "2a", 0, 0, 0.3701], ["Y", "2b", 0, 0.5, 0.6806], ["Ga", "2b", 0, 0.5, 0.2506], ["Si", "2a", 0, 0, 0.5366], ["Si", "2a", 0, 0, 0.8325], ["Si", "2b", 0, 0.5, 0.1173]], "relaxed_in": "r²SCAN", "starting_structure": "a calculated one from the Alexandria database"}, "ground_state": {"method": "r²SCAN", "program": "our DFT code", "energy_above_hull_meV_per_atom": 13, "magnetic_order": "none"}, "run_times": {"this_property": ["Our DFT code, r²SCAN single point with Bader charges (7 atoms, 640 k-points): 24 s on 4 vCPUs (AMD EPYC)."]}}